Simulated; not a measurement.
{"formula": "MoO3", "space_group": "R3c", "property": "Seebeck coefficient against doping and temperature", "of": {"carriers": "electrons"}, "method": {"name": "Boltzmann equation at a constant relaxation time, on r²SCAN's bands with spin–orbit coupling", "program": "The DFT code and BoltzTraP2 26.3.1", "known_error": "In our only tests with gaps over 1 eV in r²SCAN, on three oxides and TiCoSb, whose gaps reach 2.2 eV, it fell short of all 14 measured coefficients, typically by a third."}, "notes": ["BoltzTraP2 interpolated the bands from 632 k-points that symmetry leaves distinct, and misses further points near the edges by about 1 meV.", "Each mass is that of one parabolic band with as many electrons and the same conductivity or Seebeck coefficient.", "The values without an axis are for grains of all orientations side by side.", "While one sign of carrier conducts, the coefficient depends on how the relaxation time changes with energy, and not on its length. The second set of values has scattering in proportion to the density of states, which in doped crystals missed measurements by more, nearly always falling short, and sometimes had the wrong sign.", "Doping only moves the Fermi level in the static crystal's bands, which is crude at 10²¹ per cm³. Phonon drag and polarons are left out, and whether the crystal can be so doped or so heated isn't calculated.", "The remaining notes are on the crystal's structure and ground state.", "The gap in r²SCAN is typically 20 to 30% too narrow, by our tests."], "caution": "Some of these results are doubtful; see the notes after them.", "structure": {"cell": {"a": 5.266, "c": 13.459}, "sites": [["Mo", "6a", 0, 0, 0], ["O", "18b", 0.0002, 0.4286, 0.2747]], "relaxed_in": "r²SCAN", "starting_structure": "a calculated one from the Alexandria database"}, "values": {"net_doping_per_cm3": [1e+18, 1e+19, 1e+20, 1e+21], "seebeck_coefficient_microvolt_per_K": {"300 K": [-660, -462, -266, -105], "600 K": [-755, -557, -360, -177], "900 K": [-806, -607, -410, -217]}, "seebeck_coefficient_with_scattering_by_density_of_states_microvolt_per_K": {"300 K": [-620, -422, -230, -52], "600 K": [-698, -500, -302, -117], "900 K": [-749, -551, -353, -164]}, "seebeck_coefficient_by_axis_microvolt_per_K": {"a": {"300 K": [-660, -462, -267, -104], "600 K": [-752, -554, -357, -172], "900 K": [-799, -601, -403, -210]}, "c": {"300 K": [-659, -461, -265, -105], "600 K": [-760, -562, -365, -185], "900 K": [-815, -617, -419, -228]}}, "conductivity_over_relaxation_time_1e18_per_ohm_m_s": {"300 K": [0.02, 0.2, 2.0, 18], "600 K": [0.018, 0.18, 1.8, 17], "900 K": [0.016, 0.16, 1.6, 15]}, "conductivity_over_relaxation_time_by_axis_1e18_per_ohm_m_s": {"a": {"300 K": [0.019, 0.19, 1.8, 17], "600 K": [0.017, 0.17, 1.6, 15], "900 K": [0.014, 0.14, 1.4, 13]}, "c": {"300 K": [0.022, 0.22, 2.2, 20], "600 K": [0.02, 0.2, 2.0, 19], "900 K": [0.018, 0.18, 1.8, 18]}}, "fermi_level_above_the_conduction_band_bottom_eV": {"300 K": [-0.14, -0.08, -0.01, 0.09], "600 K": [-0.33, -0.21, -0.09, 0.06], "900 K": [-0.55, -0.37, -0.19, 0.01]}, "conductivity_mass_in_electron_masses": {"300 K": [1.4, 1.4, 1.4, 1.6], "600 K": [1.6, 1.6, 1.6, 1.7], "900 K": [1.8, 1.8, 1.8, 1.9]}, "seebeck_mass_in_electron_masses": {"300 K": [3.6, 3.6, 3.6, 3.8], "600 K": [3.8, 3.8, 3.8, 3.9], "900 K": [3.7, 3.7, 3.7, 3.7]}, "highest_power_factor_over_relaxation_time_1e10_W_per_m_K2_s": {"300 K": 20, "600 K": 52, "900 K": 70}, "doping_at_that_power_factor_per_cm3": {"300 K": 1e+21, "600 K": 1e+21, "900 K": 1e+21}, "seebeck_coefficient_at_that_power_factor_microvolt_per_K": {"300 K": -105, "600 K": -177, "900 K": -217}, "gap_of_these_bands_eV": 2.68}, "ground_state": {"method": "r²SCAN", "program": "dft", "energy_above_hull_meV_per_atom": 14, "magnetic_order": "none"}, "notes_on_the_results": {"notes": ["The bands have a gap of 2.68 eV, against a gap of 2.76 eV without spin–orbit coupling.", "Within 0.3 eV of their bottom, the conduction bands have minima at a point near k = (0.3, 0, 0.26) (one valley, in one spin–orbit branch), at a point near k = (0, 0.17, 0.19) (one valley, in one spin–orbit branch, 0.13 eV higher) and at Γ (one valley, 0.20 eV higher). Here k is in the reciprocal axes of the conventional cell. Valleys with a barrier of under 15 meV between them count as one. Where the coupling parts the spins, a valley that is named for a point may lie beside it.", "The highest power factor is sought among the dopings of 10¹⁷ to 10²¹ per cm³ that give the coefficient the carriers' own sign, and leave the Fermi level within 0.5 eV of the gap. At 300, 600 and 900 K it is still rising at one of those limits.", "The remaining notes are on the crystal's structure and ground state.", "The crystal's relaxation began in space group Cc with 8 atoms in the primitive cell, and ended within 0.03 Å of the higher symmetry of space group R3c.", "The crystal lies 14 meV per atom above another structure of this formula, one from the Materials Project in space group P2_1/c."]}, "run_times": {"this_property": ["r²SCAN+SOC single point with band energies, 3 runs (8 atoms, 100 k-points): from 12 s (bands at 100 k-points) to 28 s (bands at 298 k-points) on 16 vCPUs (AMD EPYC), summing to 61 s.", "BoltzTraP2, band interpolation and Boltzmann transport (8 atoms, 20 bands, 632 irreducible k-points): 17 s on 4 vCPUs (Intel Xeon).", "BoltzTraP2, band interpolation and search for valleys (8 atoms, 20 bands, 632 irreducible k-points): 7 s on 4 vCPUs (Intel Xeon).", "Together these used 18 vCPU-minutes."]}}